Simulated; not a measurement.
{"formula": "CaFeSi2O6", "space_group": "C2/c", "property": "magnetic ordering temperature, exchange couplings and magnons", "method": {"name": "r²SCAN+U (U = 2.5 eV on Fe) fit to collinear orders' energies, with a classical Monte Carlo", "program": "The DFT code and UppASD 6.0.2", "known_error": "On oxides and fluorides with a U it was mostly too low, and came within a quarter of the measured ordering temperature for 7 of 9 in our first test but only 1 of 11 in a second, where it gave 0.1 to 2 times the measured one, and it was far too high for a ferromagnetic iodide."}, "notes": ["The couplings are from the energies of collinear orders, with the relaxed crystal held. 14 runs were made, in cells of up to 40 atoms. The k-meshes have 24 to 48 points.", "The magnons are from linear spin-wave theory without anisotropy.", "The Curie–Weiss temperature is much rougher than an ordering temperature, and can have the wrong sign where couplings compete.", "A coupling's neighbours are the number of such pairs that an atom of its first site has, on average.", "With the same couplings, quantum spins S would have mean-field and Curie–Weiss temperatures (S + 1)/S times as large as these classical ones.", "With a U the couplings and magnons may still be too strong. Classical spins order too low, which can hide that in the temperature.", "The remaining notes are on the crystal's structure and ground state.", "In our tests on oxides, the gap in r²SCAN with a U missed measured ones by 0.5 eV on average, and was about as often too wide as too narrow.", "r²SCAN+U can choose the wrong magnetic order, or give one to a crystal that really has none."], "structure": {"cell": {"a": 9.85, "b": 9.031, "c": 5.256, "beta": 104.67}, "sites": [["Ca", "4e", 0, 0.1999, 0.25], ["Fe", "4e", 0, 0.5911, 0.25], ["Si", "8f", 0.2118, 0.0927, 0.7658], ["O", "8f", 0.1199, 0.4085, 0.1545], ["O", "8f", 0.1359, 0.2461, 0.6751], ["O", "8f", 0.15, 0.0199, 0.0061]], "relaxed_in": "r²SCAN+U (U = 2.5 eV on Fe)", "starting_structure": "a measured one from the Crystallography Open Database"}, "values": {"neel_temperature_K": 19, "mean_field_temperature_K": 39, "curie_weiss_temperature_K": 26, "model_keeps_the_order": true, "magnon_bandwidth_meV": 9.1, "fastest_magnon_speed_km_per_s": 0.78, "slowest_magnon_speed_km_per_s": 0.55, "mean_spins_with_what_they_induce_μB": {"Fe": 4.0}, "chief_couplings": [{"pair": "Fe–Fe", "distance_Å": 3.1, "neighbours": 2, "spins": "parallel", "J_meV": 4.15}, {"pair": "Fe–Fe", "distance_Å": 5.26, "neighbours": 2, "spins": "parallel", "J_meV": 0.04}, {"pair": "Fe–Fe", "distance_Å": 5.73, "neighbours": 2, "spins": "opposed", "J_meV": -0.51}, {"pair": "Fe–Fe", "distance_Å": 6.68, "neighbours": 4, "spins": "opposed", "J_meV": -0.15}, {"pair": "Fe–Fe", "distance_Å": 6.78, "neighbours": 2, "spins": "opposed", "J_meV": -0.02}]}, "measured": ["The measured magnetic order is antiferromagnetic, at low temperature (quoted by Haselton et al., Geochimica et Cosmochimica Acta, 1987).", "The measured Néel temperature is 34.5 K, by adiabatic calorimetry, on a synthetic sample (Haselton et al., Geochimica et Cosmochimica Acta, 1987).", "A real order can be non-collinear, or repeat over a longer distance than any of the few arrangements that are calculated.", "Measured: Curie-Weiss temperature 35 K (hedenbergite, monoclinic pyroxene, magnetic susceptibility).", "Measured: Néel temperature 38 K (hedenbergite, pyroxene)."], "ground_state": {"method": "r²SCAN+U", "program": "dft", "energy_above_hull_meV_per_atom": 0, "magnetic_order": "antiferromagnetic"}, "notes_on_the_results": {"notes": ["They are fitted to E = −Σ J e·e over pairs of unit vectors, so a positive J favours parallel spins. There are 5 couplings, out to 6.8 Å, which take in those of longer bonds. The fit misses the energies by 0.00 meV per spin, where those energies span 9.4 meV per spin.", "All of one atom's couplings add up to: Fe +10.0 meV. In such a sum each counts as positive where it favours this order. In the model, parallel spins lie 1.7 meV per spin above this order, with the structure held.", "In the model this order is stable against every small turn, so no spiral, canting or other order lies lower."]}, "run_times": {"this_property": ["r²SCAN+U single point, 12 runs (40 atoms, spin-polarised): from 12 s (24 k-points) to 63 s (30 k-points) on 16 vCPUs (AMD EPYC), summing to 6.7 min.", "r²SCAN+U single point, 2 runs (20 atoms, 48 k-points, spin-polarised): 26 to 35 s each on 4 vCPUs (AMD EPYC).", "UppASD, classical Heisenberg Monte Carlo temperature scan with the model's ground state and spin waves (4 spins and 24 couplings per cell, supercells of some thousands of spins): 34 s on 16 vCPUs (AMD EPYC).", "Together these used 2.0 vCPU-hours."]}}